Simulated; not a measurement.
{"material": "amorphous Si₂₂Zr₁₈Zn₆Te₅₄ oxide", "family": "optical oxide films and glasses", "design": {"base": "Te", "second": "Si", "second_percent": 22, "third": "Zr", "third_percent": 18, "fourth": "Zn", "fourth_percent": 6}, "nominal_atomic_percent": {"O": 65.99, "Si": 7.48, "Te": 18.37, "Zn": 2.04, "Zr": 6.12}, "method": "One cell of this glass, which learned potentials quenched from the melt and DFT then relaxed. One cell's values scatter about the glass's. Springs kept the hot anions from pairing. So fast a quench leaves more disorder than a real glass has, and the composition may really crystallise or unmix. VASP then calculated the cells in r²SCAN+rVV10 at one k-point, without spin. A cell counts as relaxed if no force is over 0.15 eV/Å. A learned potential proposes how the ions follow a strain or a field, and directions in which it slides are pinned. That can leave one cell's modulus a fifth too high. The moduli are Voigt's averages, an upper bound. Neighbours are counted within 1.32 times the cation's usual distance to its three nearest anions, and their means are over the cations. The mean bond length averages each kind of bond's median. The formation energy is from the elements' crystals and molecules, whose runs had their own cutoff and k-meshes, with no correction. The electrons' responses are plain r²SCAN's. The spectrum is of independent electrons on a finer mesh, with the empty bands raised by HSE06's shift. Tauc's line is fitted where α is 30,000 to 200,000 per cm, and no gap is given where it ends well below the cells' lowest transitions. The index is at 633 nm, from ε∞ in a finite field, with that spectrum's dispersion.", "check_against_measurements": {"summary": "Against measurements on dense films and bulk glasses of oxides and oxynitrides, this method's mean error, and its root-mean-square error in a change, were: density 1% low and 5% (45 cases); Young's modulus 18% low and 21% (29 cases); index 1% high and 3% (34 cases); dielectric constant κ 3% low and 37% (76 cases); Tauc gap 13% low and 23% (31 cases, and 1 with no value). Over amorphous materials of all sorts, they were 1% high and 2% for 50 bond lengths, and 1% high and 13% for 53 coordination numbers. No formation energy or thermal conductivity was compared.", "properties": {"density": {"bar": "met", "least_change_taken_as_resolved": "12%"}, "Young's modulus": {"bar": "missed, with an error in a change of 21% (23% among films), against a bar of 11% and 64% for predicting no change", "least_change_taken_as_resolved": "26%"}, "refractive index": {"bar": "missed, with an error in a change of 4.1% among films, against a bar of 3.5% and 19% for predicting no change", "least_change_taken_as_resolved": "7%"}, "dielectric constant κ": {"bar": "missed, with an error in a change of 37% (45% among films), against a bar of 15% and 90% for predicting no change", "least_change_taken_as_resolved": "57%"}, "Tauc gap": {"bar": "missed, with an error in a change of 23%, against a bar of 9% and 39% for predicting no change", "least_change_taken_as_resolved": "26%"}, "mean bond length": {"bar": "missed, with an error in a change of 2.7% among films, against a bar of 2% and 22% for predicting no change", "least_change_taken_as_resolved": "4%"}, "mean coordination number": {"bar": "missed, with an error in a change of 13% (15% among films), against a bar of 10% and 69% for predicting no change", "least_change_taken_as_resolved": "17%"}}}, "atoms_in_the_cell": {"O": 64, "Si": 7, "Te": 18, "Zn": 2, "Zr": 6}, "density_g_per_cm3": 4.911, "youngs_modulus_gpa": 59.49, "mean_coordination": 4.424, "mean_bond_length_angstrom": 1.942, "formation_energy_ev_per_atom": -1.961, "static_dielectric_constant": 13.163, "refractive_index": 2.014, "tauc_gap_ev": 3.763, "bulk_modulus_gpa": 43.325, "shear_modulus_gpa": 23.4, "electronic_dielectric_constant": 3.877, "hse06_gap_between_levels_at_gamma_ev": 3.812, "failures": [], "structure_from_the_learned_potential": {"cubic_cell_side_angstrom": 11.215, "positions_angstrom": {"O": [[6.777, 2.7, 6.545], [9.092, 5.528, 6.781], [5.972, 8.977, 4.292], [9.317, 1.084, 7.525], [10.858, 5.835, 4.482], [9.542, 10.023, 4.177], [7.998, 9.931, 9.184], [1.955, 2.542, 1.96], [2.496, 7.737, 0.277], [10.219, 1.096, 1.809], [11.121, 10.871, 6.133], [0.019, 1.442, 9.198], [1.928, 5.678, 9.58], [11.146, 8.538, 2.463], [5.956, 2.353, 9.008], [1.718, 5.124, 2.696], [7.535, 7.292, 8.62], [8.447, 5.112, 4.189], [10.186, 3.611, 8.257], [5.988, 6.448, 3.084], [6.141, 0.469, 5.148], [4.567, 6.547, 10.163], [2.659, 5.838, 6.526], [0.067, 4.732, 0.474], [0.173, 7.868, 10.547], [0.394, 2.277, 6.63], [5.124, 11.104, 7.784], [7.565, 0.922, 0.637], [8.878, 9.854, 1.693], [1.758, 2.968, 10.653], [1.388, 10.797, 2.842], [6.811, 6.776, 5.505], [2.762, 10.283, 7.175], [3.912, 3.864, 3.333], [5.31, 8.755, 0.32], [10.862, 6.29, 8.696], [5.202, 0.449, 10.958], [4.128, 7.253, 4.848], [2.298, 0.673, 5.079], [1.991, 7.815, 8.483], [6.804, 2.772, 3.919], [6.347, 3.458, 1.509], [4.306, 1.002, 2.146], [0.612, 7.442, 6.265], [3.279, 10.432, 0.779], [6.865, 9.393, 6.852], [1.634, 3.218, 4.537], [1.282, 10.291, 9.166], [3.105, 1.04, 9.444], [10.314, 9.035, 8.077], [7.224, 4.204, 10.252], [4.876, 7.813, 7.667], [1.023, 0.689, 0.16], [9.399, 2.964, 11.124], [8.467, 5.296, 1.316], [3.686, 4.181, 8.946], [10.244, 10.508, 10.478], [2.688, 8.621, 2.664], [8.865, 7.602, 3.132], [10.637, 3.569, 2.653], [1.983, 9.03, 5.164], [8.632, 1.23, 5.087], [4.325, 2.91, 0.01], [5.492, 4.973, 7.502]], "Si": [[7.091, 1.85, 5.214], [5.71, 7.348, 4.444], [0.371, 0.088, 10.005], [0.967, 6.991, 9.475], [9.643, 9.015, 2.907], [2.362, 3.646, 3.111], [10.549, 2.05, 7.887]], "Te": [[9.128, 6.717, 4.917], [5.167, 10.584, 1.292], [4.262, 7.203, 0.686], [3.551, 10.532, 8.875], [3.004, 4.374, 10.719], [10.89, 5.13, 7.197], [11.017, 5.401, 2.354], [0.661, 1.595, 4.847], [9.207, 10.857, 6.148], [8.951, 4.762, 10.735], [5.098, 3.084, 7.556], [2.822, 10.271, 3.946], [9.516, 8.866, 9.796], [8.521, 0.493, 2.201], [1.425, 9.273, 1.334], [5.336, 10.117, 5.957], [2.132, 6.906, 5.03], [6.409, 8.799, 8.715]], "Zn": [[5.153, 2.539, 2.854], [7.092, 6.002, 7.26]], "Zr": [[3.729, 6.297, 8.201], [3.04, 1.338, 0.33], [7.115, 4.826, 2.76], [0.026, 2.653, 0.835], [0.988, 9.257, 7.205], [6.39, 2.442, 10.974]]}}, "structure_relaxed_by_dft": {"cubic_cell_side_angstrom": 11.236, "positions_angstrom": {"O": [[6.769, 2.712, 6.564], [9.114, 5.56, 6.801], [6.052, 9.02, 4.321], [9.356, 1.083, 7.474], [10.829, 5.87, 4.479], [9.569, 10.113, 4.123], [8.041, 9.945, 9.158], [1.976, 2.559, 1.962], [2.488, 7.732, 0.303], [10.213, 1.113, 1.81], [11.133, 10.867, 6.109], [0.052, 1.418, 9.15], [1.934, 5.676, 9.624], [11.165, 8.561, 2.445], [5.95, 2.353, 9.018], [1.724, 5.145, 2.705], [7.534, 7.329, 8.666], [8.409, 5.141, 4.209], [10.216, 3.603, 8.233], [5.985, 6.473, 3.116], [6.16, 0.47, 5.178], [4.559, 6.552, 10.236], [2.746, 5.88, 6.526], [0.094, 4.738, 0.502], [0.162, 7.858, 10.588], [0.437, 2.271, 6.609], [5.093, 11.102, 7.789], [7.629, 0.936, 0.586], [8.902, 9.883, 1.659], [1.753, 2.962, 10.66], [1.398, 10.813, 2.829], [6.805, 6.792, 5.539], [2.731, 10.302, 7.198], [3.956, 3.902, 3.283], [5.283, 8.737, 0.376], [10.886, 6.254, 8.723], [5.228, 0.436, 10.996], [4.132, 7.415, 4.88], [2.299, 0.677, 5.059], [1.984, 7.812, 8.512], [6.783, 2.788, 3.939], [6.36, 3.414, 1.51], [4.29, 0.964, 2.166], [0.663, 7.426, 6.297], [3.281, 10.445, 0.747], [6.848, 9.418, 6.88], [1.698, 3.223, 4.541], [1.301, 10.283, 9.211], [3.108, 1.014, 9.474], [10.355, 9.017, 8.115], [7.248, 4.182, 10.288], [4.896, 7.808, 7.736], [1.007, 0.696, 0.156], [9.468, 2.995, 11.107], [8.463, 5.23, 1.364], [3.707, 4.196, 9.001], [10.26, 10.54, 10.466], [2.692, 8.649, 2.655], [8.875, 7.648, 3.15], [10.691, 3.593, 2.682], [1.938, 9.06, 5.154], [8.638, 1.25, 5.073], [4.313, 2.896, 0.021], [5.512, 4.974, 7.549]], "Si": [[7.092, 1.857, 5.229], [5.73, 7.396, 4.469], [0.378, 0.091, 10.009], [0.959, 6.986, 9.511], [9.661, 9.052, 2.888], [2.395, 3.675, 3.102], [10.591, 2.042, 7.854]], "Te": [[9.12, 6.734, 4.912], [5.147, 10.586, 1.293], [4.243, 7.191, 0.729], [3.541, 10.535, 8.882], [2.988, 4.368, 10.751], [10.893, 5.131, 7.211], [11.058, 5.42, 2.359], [0.694, 1.63, 4.824], [9.233, 10.889, 6.094], [8.94, 4.774, 10.793], [5.109, 3.102, 7.574], [2.811, 10.28, 3.95], [9.534, 8.9, 9.813], [8.524, 0.487, 2.164], [1.423, 9.281, 1.331], [5.344, 10.132, 5.952], [2.166, 6.943, 5.06], [6.428, 8.841, 8.736]], "Zn": [[5.15, 2.507, 2.836], [7.098, 6.039, 7.295]], "Zr": [[3.733, 6.306, 8.257], [3.032, 1.328, 0.329], [7.071, 4.803, 2.797], [0.029, 2.662, 0.852], [0.973, 9.264, 7.216], [6.385, 2.414, 10.987]]}}, "run_times": ["melt and quench on the learned potential PET-MAD-S 1.6 (with VASP's single points, to correct its pressure), 6 runs (97 to 100 atoms): 4,126 to 6,686 s each on 4 vCPUs (AMD EPYC, Intel Xeon).", "r²SCAN+rVV10 relaxation in VASP, 6 runs (97 to 100 atoms): 839 to 2,145 s each on 16 vCPUs (AMD EPYC).", "r²SCAN response to a field in VASP, 4 runs (97 to 100 atoms): 1,372 to 2,965 s each on 16 vCPUs (AMD EPYC, Intel Xeon).", "r²SCAN+rVV10 force constants in VASP, 4 runs (97 to 100 atoms): 1,078 to 1,229 s each on 16 vCPUs (AMD EPYC, Intel Xeon).", "r²SCAN+rVV10 elastic constants in VASP, 5 runs (97 to 100 atoms): 2,184 to 2,516 s each on 16 vCPUs (AMD EPYC, Intel Xeon).", "HSE06 levels in VASP, 4 runs (97 to 100 atoms): 234 to 258 s each on 16 vCPUs (AMD EPYC).", "r²SCAN optical spectrum in VASP, 4 runs (97 to 100 atoms): 710 to 913 s each on 16 vCPUs (AMD EPYC, Intel Xeon).", "r²SCAN+rVV10 elastic constants in VASP, with no result: 1,677 s on 16 vCPUs (AMD EPYC)."]}